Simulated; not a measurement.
{"formula": "Ca3Sn2S7", "space_group": "Ima2", "property": "effective masses", "method": {"name": "r²SCAN+rVV10 without spin–orbit coupling or phonons, as the bare bands' conductivity masses, averaged over each edge's carriers at 300 K", "program": "The DFT code and BoltzTraP2 26.3.1", "known_error": "We have no test on bands as narrow as its holes', whose masses depend strongly on the functional, and whose real carriers often hop as small polarons, while in our tests the electrons' masses of 12 semiconductors were 8% off HSE06's."}, "notes": ["A carrier's mass is the harmonic mean over directions.", "The distance to the next band is the least at one k-point, among the states within 0.1 eV of the edge.", "Coordinates of k are in the reciprocal axes of the conventional cell.", "The remaining notes are on the crystal's structure and ground state.", "The gap in r²SCAN+rVV10 is typically 20 to 30% too narrow, by our tests."], "caution": "Some of these results are doubtful; see the notes after them.", "structure": {"cell": {"a": 27.494, "b": 6.474, "c": 14.204}, "sites": [["Ca", "4a", 0, 0, 0], ["Ca", "4b", 0.25, 0.0014, 0.2824], ["Ca", "8c", 0.107, 0.4976, 0.2363], ["Ca", "8c", 0.1718, 0.0026, 0.0144], ["Sn", "4a", 0, 0, 0.2422], ["Sn", "4b", 0.25, 0.0796, 0.6006], ["Sn", "8c", 0.1071, 0.5645, 0.9266], ["S", "4b", 0.25, 0.243, 0.4477], ["S", "4b", 0.25, 0.7149, 0.6047], ["S", "8c", 0.04, 0.7522, 0.3455], ["S", "8c", 0.046, 0.2175, 0.1458], ["S", "8c", 0.0955, 0.2052, 0.9134], ["S", "8c", 0.0965, 0.7379, 0.0727], ["S", "8c", 0.1724, 0.7434, 0.8492], ["S", "8c", 0.1831, 0.2477, 0.6776]], "relaxed_in": "r²SCAN+rVV10", "starting_structure": "a calculated one from the Materials Project"}, "values": {"electron_mass_mₑ": 2.4, "electron_masses_by_direction_mₑ": {"along b": 1.4, "along a": 2.5, "along c": 11}, "electron_density_of_states_mass_mₑ": 4.4, "effective_density_of_conduction_states_at_300_K_per_cm3": 2.3e+20, "conduction_bottom_at": "near k = (0, 0.33, 0)", "distance_to_the_next_conduction_band_eV": 0.0, "hole_mass_mₑ": 3.2, "hole_masses_by_direction_mₑ": {"along a": 1.9, "along b": 4.2, "along c": 5.3}, "hole_density_of_states_mass_mₑ": 3.9, "effective_density_of_valence_states_at_300_K_per_cm3": 1.9e+20, "valence_top_at": "near k = (0, 0.13, 0)", "distance_to_the_next_valence_band_eV": 0.0}, "ground_state": {"method": "r²SCAN+rVV10", "program": "dft", "energy_above_hull_meV_per_atom": 55, "magnetic_order": "none"}, "notes_on_the_results": {"notes": ["HSE06 puts the conduction bottom at Γ, so the electrons' masses may differ from these.", "HSE06 puts the valence top at Γ, so the holes' masses may differ from these.", "The remaining notes are on the crystal's structure and ground state.", "Learned potentials relaxed some other structures of this formula and put them higher, and DFT didn't calculate them, so one may still be lower."]}, "run_times": {"this_property": ["r²SCAN+rVV10 single point with band energies, 7 runs (48 atoms, 15 k-points): from 48 s (bands at 2 k-points) to 10 min (bands at 320 k-points) on 16 vCPUs, summing to 27 min.", "BoltzTraP2, band interpolation and Boltzmann transport (48 atoms, 13 bands, 384 irreducible k-points): 13 s on 4 vCPUs (AMD EPYC).", "Together these used 7.1 vCPU-hours."]}}